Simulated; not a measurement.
{"series": "On the (110) face of a rutile dioxide, a metal atom takes 3 CH₃COO", "what_changes": "the compound", "about": "These values are gathered from the members' own records, and the series may have further members that aren't given here. A pair of members is compared in the methods that have both. The methods disagree on it if two put it in opposite orders, each by more than any stated margin, and it's otherwise too close to tell if one is within that margin. Signs are counted likewise. A percentage is null where the mean size is within the margin. Agreement between methods doesn't show that they're right.", "quantities": [{"quantity": "the energy to take up the last ligand from its acid, in eV", "methods_and_checks": ["A model of a step in thermal atomic layer etching. Materials and reagents are varied systematically, so this pair needn't be a known or workable etch. Each value is the energy of its equation's right side less the left, so a large positive one is a very unfavourable step. What isn't in square brackets is a gas. Each gas is the one written molecule, though some would condense or form dimers, as those of Al and Ga do strongly. Plane-wave PAW DFT, with no zero-point terms. Learned potentials proposed the structures, r²SCAN+rVV10 converged them, and any other method is a single point on those. RPBE has no dispersion term, so can put a state that dispersion binds, as it does a large adsorbed molecule, far too high. This sort missed our check against whether acetylacetone etches oxide powders continuously, a little or not at all, which tests only an order. Over 9 cases, the energy of an atom's whole removal from one flat face in r²SCAN+rVV10 put 7 of 20 like pairs (35%) in the measured order, where the mark was 75% and chance gives 50%. So these energies alone don't tell which oxides an acid etches. No other acid was tested. Split afterwards, 4 of 6 pairs of one valence were right, but only 3 of the other 14. The likely reason is that these energies lack the entropy of the gas that is used up, and so favour a metal that takes more ligands. With two or more ligands on the atom, one search alone can miss a far lower form. "], "members": [{"member": "SnO₂", "note": "[Sn with 2 CH₃COO, 2 H] + CH₃COOH → [Sn with 3 CH₃COO, 3 H]. With 3 CH₃COO, 1 proton lies under the surface, and no way there was calculated. So that state's energy isn't that of binding on top. With 3 CH₃COO, 1 of the surface's own O has changed site. That state's energy includes this, on which the methods can differ much. By a learned potential, the surface with 3 CH₃COO on its Sn atom and 3 H on its O atoms is metastable by about 1.1 eV. Its own record lists a doubt.", "r²SCAN+rVV10": -0.77, "HSE06-D3(BJ)": -0.53, "rev-vdW-DF2": -0.67, "RPBE": 0.01, "ωB97M-V": -0.68}, {"member": "TiO₂", "note": "[Ti with 2 CH₃COO, 2 H] + CH₃COOH → [Ti with 3 CH₃COO, 3 H]. With 3 CH₃COO, the Ti atom has moved 2.2 Å from its site, and is already partly removed. By a learned potential, the surface with 2 CH₃COO on its Ti atom and 2 H on its O atoms is metastable by about 1.2 eV. Its own record lists a doubt.", "r²SCAN+rVV10": -0.75, "HSE06-D3(BJ)": -0.73, "rev-vdW-DF2": -0.63, "RPBE": -0.09, "ωB97M-V": -0.72}], "agreement": {"margin": 0.03, "all methods but RPBE": {"on_each_member's_sign": {"agree": 2, "disagree": 0}, "on_each_pair's_order": {"agree": 0, "disagree": 1}}, "all methods": {"on_each_member's_sign": {"agree": 1, "disagree": 0, "too_close_to_tell": 1}, "on_each_pair's_order": {"agree": 0, "disagree": 1}}, "HSE06-D3(BJ) against r²SCAN+rVV10": {"on_each_member's_sign": {"agree": 2, "disagree": 0}, "on_each_pair's_order": {"agree": 0, "disagree": 0, "too_close_to_tell": 1}, "mean_difference": 0.13, "mean_absolute_difference_as_percent_of_the_mean_size": 17.1, "mean_absolute_difference_in_changes_between_members_as_percent_of_their_mean_size": null}, "rev-vdW-DF2 against r²SCAN+rVV10": {"on_each_member's_sign": {"agree": 2, "disagree": 0}, "on_each_pair's_order": {"agree": 0, "disagree": 0, "too_close_to_tell": 1}, "mean_difference": 0.11, "mean_absolute_difference_as_percent_of_the_mean_size": 14.5, "mean_absolute_difference_in_changes_between_members_as_percent_of_their_mean_size": null}, "ωB97M-V against r²SCAN+rVV10": {"on_each_member's_sign": {"agree": 2, "disagree": 0}, "on_each_pair's_order": {"agree": 0, "disagree": 0, "too_close_to_tell": 1}, "mean_difference": 0.06, "mean_absolute_difference_as_percent_of_the_mean_size": 7.9, "mean_absolute_difference_in_changes_between_members_as_percent_of_their_mean_size": null}, "RPBE against r²SCAN+rVV10": {"on_each_member's_sign": {"agree": 1, "disagree": 0, "too_close_to_tell": 1}, "on_each_pair's_order": {"agree": 0, "disagree": 0, "too_close_to_tell": 1}, "mean_difference": 0.72, "mean_absolute_difference_as_percent_of_the_mean_size": 94.7, "mean_absolute_difference_in_changes_between_members_as_percent_of_their_mean_size": null}}}]}